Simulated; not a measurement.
{"material": "amorphous Ta₀.₈Hf₀.₂O₂.₄ on 4H-SiC", "family": "amorphous insulators on GaN and silicon carbide", "design": {"channel": "4H-SiC", "host": "Ta", "guest": "Hf", "share": 0.2, "nitrogen": 0}, "what": "one cell of amorphous Ta₀.₈Hf₀.₂O₂.₄", "formula": "Hf6Ta24O72", "method": "Quenched from the melt with the learned potential PET-MAD, which also gave the vibrations, and relaxed with its cell in r²SCAN (our DFT code). The gap with vibrations is from one snapshot, so its difference from the gap at rest is noisy. A gap is at Γ. It passes over one filled level for every 20 anions, and up to as many empty ones that are spread over fewer than ten atoms. The optical permittivity is from r²SCAN in VASP.", "check_against_measurements": {"summary": "Barriers for holes were compared with 18 photoemission values from three groups, mostly of simple oxides on GaN. A change of insulator within one group's values was 0.63 eV off, against 1.03 eV for predicting no change, but among the metal oxides alone it was hardly better than predicting no change. Barriers for electrons failed the same check (1.6 eV off, no better than no change), and oxynitrides, the interface's own dipole and the other properties are unchecked.", "properties": {"barrier for holes": {"bar": "missed, with an error in a change of 0.63 eV, where 0.5 was allowed and predicting no change gives 1.03", "least_change_taken_as_resolved": "0.65 eV"}}, "failed": {"barrier for electrons": "an error in a change of 1.63 eV, against a bar of 0.50 and 1.60 for predicting no change"}}, "known_limit": "Against 12 measured cases on GaN and SiC, ten of this method's conduction edges were within about 0.8 eV, as often high as low. MgO's was about 3 eV too low, and that of an oxide of Al and Ti 1.5 eV too high. So a change in the barrier for electrons between insulators was no better than predicting none.", "caveats": ["By our own rule, a cell is partly crystallised if its cations' strongest Bragg peak is over half a perfect crystal's. Glassy ones have 0.15 to 0.4 of it, and some lie between.", "The hybrid's gaps of these glasses can miss those of real films by about 2 eV either way. Silica's is 9.9 eV against a measured 8.9 (Afanas'ev and Stesmans, 2000), and MgO's barriers on GaN are 2.3 eV for holes and 0.1 for electrons, against a measured 1.2 and 2.8 (Supardan and colleagues, 2019)."], "quench_ps": 14.1, "partly_crystallised": false, "density_g_cm3": 6.962, "optical_permittivity_zz": 3.793, "gap_ev": {"r2scan": 4.007, "hse06": 5.086, "dielectric_dependent_pbe0": 5.983, "dielectric_dependent_pbe0_with_vibrations": 5.614}, "cations": {"Hf": {"anions_around": 6.333, "median_bond_angstrom": 2.112}, "Ta": {"anions_around": 5.667, "median_bond_angstrom": 1.958}}, "largest_force_left_ev_angstrom": 0.069, "structure_from_learned_potential": {"lattice_angstrom": [[11.598, 0.0, 0.0], [0.0, 11.598, 0.0], [0.0, 0.0, 11.598]], "sites_fractional": [["O", 0.2507, 0.785, 0.7597], ["Ta", 0.1894, 0.6822, 0.1678], ["Ta", 0.6533, 0.1068, 0.4933], ["Ta", 0.4657, 0.8383, 0.4479], ["O", 0.4686, 0.0504, 0.1419], ["O", 0.6536, 0.0219, 0.6311], ["O", 0.1341, 0.023, 0.8731], ["Ta", 0.8235, 0.0547, 0.9787], ["Hf", 0.6469, 0.3953, 0.6702], ["O", 0.8097, 0.7033, 0.59], ["O", 0.1773, 0.4931, 0.8452], ["O", 0.9844, 0.5878, 0.4451], ["Ta", 0.0252, 0.4339, 0.8752], ["Ta", 0.3334, 0.4421, 0.7544], ["O", 0.7957, 0.5895, 0.0995], ["O", 0.6241, 0.4051, 0.3339], ["O", 0.8052, 0.5342, 0.3258], ["O", 0.5761, 0.8733, 0.0444], ["Ta", 0.4408, 0.5783, 0.0283], ["O", 0.5016, 0.0514, 0.4545], ["Ta", 0.142, 0.6524, 0.7472], ["Hf", 0.1509, 0.9605, 0.0316], ["O", 0.8826, 0.9158, 0.6091], ["O", 0.4596, 0.7124, 0.1122], ["O", 0.2402, 0.5472, 0.2569], ["O", 0.915, 0.8558, 0.3571], ["O", 0.8313, 0.4488, 0.575], ["O", 0.0423, 0.4143, 0.0363], ["O", 0.0131, 0.5264, 0.7177], ["Ta", 0.7213, 0.5753, 0.9386], ["O", 0.2847, 0.8146, 0.2089], ["O", 0.7505, 0.3531, 0.1607], ["Ta", 0.1979, 0.9159, 0.3451], ["O", 0.0274, 0.6116, 0.1632], ["O", 0.4013, 0.2521, 0.2783], ["O", 0.0509, 0.6921, 0.8733], ["O", 0.8943, 0.096, 0.8339], ["Ta", 0.0903, 0.2578, 0.0832], ["O", 0.0547, 0.7113, 0.6269], ["O", 0.9046, 0.0763, 0.3089], ["O", 0.478, 0.3976, 0.6899], ["O", 0.6645, 0.2776, 0.52], ["Ta", 0.1722, 0.1557, 0.787], ["O", 0.4056, 0.5099, 0.882], ["O", 0.7226, 0.9609, 0.901], ["O", 0.7809, 0.732, 0.9294], ["Hf", 0.9295, 0.01, 0.4727], ["O", 0.179, 0.321, 0.2101], ["O", 0.2707, 0.5598, 0.6646], ["Hf", 0.9496, 0.6901, 0.0199], ["O", 0.8954, 0.5364, 0.9211], ["O", 0.8865, 0.7843, 0.1599], ["Ta", 0.46, 0.1046, 0.2906], ["O", 0.478, 0.8868, 0.8429], ["O", 0.0992, 0.9835, 0.4521], ["O", 0.0908, 0.9617, 0.2096], ["O", 0.0581, 0.1666, 0.6815], ["O", 0.1831, 0.1265, 0.074], ["O", 0.573, 0.6662, 0.9193], ["Ta", 0.9234, 0.943, 0.2076], ["O", 0.7277, 0.2551, 0.7338], ["O", 0.6251, 0.8118, 0.4828], ["O", 0.1066, 0.2622, 0.9072], ["O", 0.6635, 0.8096, 0.733], ["O", 0.6061, 0.5006, 0.0437], ["Ta", 0.7294, 0.865, 0.5978], ["Ta", 0.6969, 0.4965, 0.1947], ["Ta", 0.7628, 0.3989, 0.4285], ["O", 0.7454, 0.1813, 0.0275], ["O", 0.3197, 0.9163, 0.016], ["O", 0.2787, 0.6189, 0.0428], ["Hf", 0.7835, 0.1867, 0.2096], ["O", 0.935, 0.3351, 0.7849], ["O", 0.9614, 0.9668, 0.0325], ["Ta", 0.5196, 0.5366, 0.406], ["O", 0.7828, 0.0091, 0.1456], ["Ta", 0.8779, 0.2004, 0.7151], ["O", 0.2981, 0.8441, 0.4485], ["O", 0.8402, 0.2865, 0.3551], ["Ta", 0.6272, 0.8275, 0.8947], ["O", 0.8628, 0.1506, 0.5591], ["O", 0.3898, 0.4426, 0.3965], ["Ta", 0.435, 0.8815, 0.1254], ["O", 0.3044, 0.0363, 0.3141], ["O", 0.6225, 0.5067, 0.529], ["O", 0.7493, 0.9891, 0.4423], ["O", 0.406, 0.4458, 0.1275], ["O", 0.6986, 0.4948, 0.8012], ["O", 0.4393, 0.8817, 0.6108], ["Ta", 0.9279, 0.5984, 0.592], ["O", 0.5741, 0.5957, 0.2657], ["O", 0.2706, 0.2925, 0.7554], ["O", 0.6326, 0.1469, 0.3072], ["Ta", 0.3147, 0.4008, 0.251], ["Ta", 0.3573, 0.9055, 0.7417], ["Hf", 0.9513, 0.6869, 0.3059], ["O", 0.302, 0.0565, 0.7308], ["O", 0.1118, 0.7525, 0.314], ["O", 0.1047, 0.7836, 0.0588], ["O", 0.4482, 0.6769, 0.4468], ["O", 0.9504, 0.1966, 0.1216], ["O", 0.4834, 0.8912, 0.2934]]}, "structure_after_r2scan": {"lattice_angstrom": [[11.388, -0.078, 0.032], [-0.078, 11.423, -0.035], [0.032, -0.035, 12.039]], "sites_fractional": [["O", 0.2543, 0.786, 0.7719], ["Ta", 0.1915, 0.6774, 0.1679], ["Ta", 0.658, 0.1099, 0.4963], ["Ta", 0.4666, 0.8445, 0.45], ["O", 0.4818, 0.048, 0.1497], ["O", 0.6554, 0.0269, 0.6306], ["O", 0.1363, 0.016, 0.8771], ["Ta", 0.8257, 0.0649, 0.989], ["Hf", 0.6505, 0.4062, 0.6611], ["O", 0.8088, 0.705, 0.599], ["O", 0.1751, 0.491, 0.8425], ["O", 0.985, 0.601, 0.4495], ["Ta", 0.0221, 0.4299, 0.8672], ["Ta", 0.3353, 0.4387, 0.7551], ["O", 0.7998, 0.5864, 0.0944], ["O", 0.6267, 0.4083, 0.3317], ["O", 0.8099, 0.5432, 0.3193], ["O", 0.5778, 0.868, 0.0457], ["Ta", 0.438, 0.5732, 0.0255], ["O", 0.5032, 0.0477, 0.4552], ["Ta", 0.1423, 0.6533, 0.7546], ["Hf", 0.1526, 0.9605, 0.0334], ["O", 0.8836, 0.9224, 0.6047], ["O", 0.4606, 0.7046, 0.1139], ["O", 0.2437, 0.5462, 0.2528], ["O", 0.9122, 0.8569, 0.3536], ["O", 0.8288, 0.4558, 0.57], ["O", 0.0444, 0.4177, 0.025], ["O", 0.0106, 0.5282, 0.7175], ["Ta", 0.7179, 0.5695, 0.9361], ["O", 0.2904, 0.8091, 0.214], ["O", 0.7557, 0.3544, 0.1658], ["Ta", 0.1964, 0.912, 0.3418], ["O", 0.0273, 0.6074, 0.1669], ["O", 0.403, 0.249, 0.2738], ["O", 0.0508, 0.6842, 0.8808], ["O", 0.8812, 0.1127, 0.8441], ["Ta", 0.0875, 0.2613, 0.0734], ["O", 0.0579, 0.7189, 0.6381], ["O", 0.9083, 0.0805, 0.3074], ["O", 0.4781, 0.4012, 0.6829], ["O", 0.6647, 0.2851, 0.5142], ["Ta", 0.1661, 0.1475, 0.7867], ["O", 0.4055, 0.4931, 0.8856], ["O", 0.7303, 0.9591, 0.915], ["O", 0.7803, 0.7279, 0.9327], ["Hf", 0.928, 0.0135, 0.4676], ["O", 0.173, 0.3209, 0.201], ["O", 0.2736, 0.5636, 0.675], ["Hf", 0.95, 0.6839, 0.0257], ["O", 0.8878, 0.5256, 0.9174], ["O", 0.8885, 0.7815, 0.1625], ["Ta", 0.4647, 0.101, 0.2927], ["O", 0.4822, 0.8952, 0.8454], ["O", 0.0989, 0.9874, 0.4428], ["O", 0.0953, 0.9636, 0.2069], ["O", 0.0505, 0.1451, 0.6842], ["O", 0.1849, 0.132, 0.0629], ["O", 0.5662, 0.664, 0.9197], ["Ta", 0.9241, 0.9431, 0.2081], ["O", 0.7213, 0.2596, 0.7228], ["O", 0.6248, 0.81, 0.4942], ["O", 0.0956, 0.2589, 0.9011], ["O", 0.6706, 0.8164, 0.7423], ["O", 0.6064, 0.4982, 0.0456], ["Ta", 0.7283, 0.8653, 0.6059], ["Ta", 0.699, 0.4996, 0.1924], ["Ta", 0.7644, 0.4051, 0.4249], ["O", 0.7298, 0.1781, 0.0431], ["O", 0.3249, 0.9161, 0.031], ["O", 0.2745, 0.6127, 0.0405], ["Hf", 0.7823, 0.1863, 0.2158], ["O", 0.9385, 0.3325, 0.7644], ["O", 0.9608, 0.9668, 0.0382], ["Ta", 0.5172, 0.5389, 0.3997], ["O", 0.7828, 0.0094, 0.1511], ["Ta", 0.8706, 0.1953, 0.7116], ["O", 0.2976, 0.8509, 0.4483], ["O", 0.8459, 0.2938, 0.354], ["Ta", 0.6281, 0.8282, 0.8998], ["O", 0.8562, 0.1538, 0.5543], ["O", 0.386, 0.4411, 0.3875], ["Ta", 0.4406, 0.8771, 0.1342], ["O", 0.3064, 0.034, 0.3094], ["O", 0.6194, 0.5129, 0.5203], ["O", 0.7478, 0.9895, 0.4408], ["O", 0.4046, 0.4398, 0.1243], ["O", 0.6912, 0.5, 0.7971], ["O", 0.4382, 0.8753, 0.6129], ["Ta", 0.9325, 0.6056, 0.5935], ["O", 0.5761, 0.5983, 0.2644], ["O", 0.2642, 0.2887, 0.7537], ["O", 0.6369, 0.1495, 0.3143], ["Ta", 0.3147, 0.3949, 0.2452], ["Ta", 0.3628, 0.9059, 0.7426], ["Hf", 0.9474, 0.6847, 0.3054], ["O", 0.3002, 0.0551, 0.7291], ["O", 0.1128, 0.7519, 0.3104], ["O", 0.1065, 0.781, 0.0617], ["O", 0.4455, 0.6806, 0.4397], ["O", 0.9447, 0.1933, 0.1081], ["O", 0.4916, 0.8897, 0.2977]]}, "run_times": ["r²SCAN and HSE06 on the channel's crystal in our DFT code (8 atoms): 8 s on 16 vCPUs (Intel Xeon).", "melt, quench and vibrations of the glass with PET-MAD, 6 runs (102 atoms): 1,448 to 2,273 s each on 4 vCPUs (AMD EPYC).", "r²SCAN relaxation of the glass in our DFT code, 6 runs (102 atoms): 154 to 651 s each on 16 vCPUs (AMD EPYC, Intel Xeon).", "levels of the glass in our DFT code, once with HSE06 and twice with dielectric-dependent PBE0, 6 runs (102 atoms): 283 to 591 s each on 16 vCPUs (AMD EPYC, Intel Xeon).", "melt and quench of the insulator on the channel with PET-MAD, 10 runs (265 atoms): 803 to 2,076 s each on 16 vCPUs (AMD EPYC, Intel Xeon).", "r²SCAN relaxation of the stack in our DFT code, 10 runs (361 atoms): 167 to 781 s each on 16 vCPUs (AMD EPYC, Intel Xeon)."]}